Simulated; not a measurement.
{"formula": "ZnO", "space_group": "P6_3mc", "property": "surface energy and band edges", "of": {"face": "(1 0 -1 0)", "terminations": ["ZnO, with ZnO at 0.93 Å beneath it as cut", "ZnO, with ZnO at 0.93 Å beneath it as cut"]}, "method": {"name": "r²SCAN on a slab, with HSE06 for the band edges that are marked so", "program": "dft", "known_error": "In our tests on ten faces, ionisation energies were on average 0.4 eV off in HSE06 and 0.8 in r²SCAN, and up to 1.1 and 1.7 too low (MgO), and seven faces' affinities 0.3 and 0.4 eV off on average, and up to 0.9 and 1.2; the surface energy is untested."}, "notes": ["The band edges are the crystal's own, and leave out the face's states in the gap, which either side may hold.", "The cut breaks 15.8 Zn–O (1.97 Å) bonds per nm², for the two new faces together.", "The slab's two sides end in the same planes, but their atoms may lie differently, so its energy and stress are their means, and any pair of numbers has one for each.", "The slab is bare and stoichiometric. A learned potential (PET-OMat) chose its cut and starting positions, from which r²SCAN relaxed it, with its middle held. A reconstruction may have been missed.", "The remaining notes are on the crystal's structure and ground state.", "A crystal with this formula and space group has been made, but this one began from another, predicted structure, and needn't have the same arrangement of atoms.", "The gap of an oxide of Zn, Cd, In or tetravalent Sn in r²SCAN is often half the real one."], "caution": "Some of these results are doubtful; see the notes after them.", "values": {"mean_surface_energy_J_per_m2": 1.47, "ionisation_energy_eV": [6.09, 6.1], "electron_affinity_eV": [4.92, 4.94], "ionisation_energy_hse06_eV": [6.91, 6.94], "electron_affinity_hse06_eV": [4.47, 4.5], "filled_surface_states_above_valence_top_eV": 0.96, "mean_tensile_surface_stress_averaged_over_directions_N_per_m": -0.4, "outer_atoms_move_out_from_slab_middle_A": [{"Zn": -0.38, "O": -0.08}, {"Zn": {"least": -1.14, "greatest": 0.06}, "O": {"least": 0.1, "greatest": 0.22}}]}, "measured": ["Measured on ZnO (wurtzite, P63mc): electron affinity 4.35 eV.", "Measured on ZnO (wurtzite, P63mc): electron affinity 4.57 eV (298 K).", "Measured on ZnO (zincite, P63mc): ionisation energy 7.8 eV (film, nanostructure, nanocrystalline coating, surface not cleaned in vacuum, XPS valence band edge)."], "structure": {"cell": {"a": 3.224, "c": 15.732}, "sites": [["Zn", "2a", 0, 0, 0], ["Zn", "2b", "1/3", "2/3", 0.1665], ["Zn", "2b", "1/3", "2/3", 0.8333], ["O", "2a", 0, 0, 0.1252], ["O", "2b", "1/3", "2/3", 0.292], ["O", "2b", "1/3", "2/3", 0.9588]], "relaxed_in": "r²SCAN", "starting_structure": "a calculated one from the Open Quantum Materials Database", "slab": {"atoms": 72, "thickness_A": 16.8, "surface_cell": {"a": 3.22, "b": 15.73, "gamma": 90.0}}}, "ground_state": {"method": "r²SCAN", "program": "dft", "energy_above_hull_meV_per_atom": 6, "magnetic_order": "none"}, "notes_on_the_results": {"notes": ["Relaxing forms new Zn–O bonds of 1.87 Å in place of severed ones.", "It moves Zn atoms by up to 1.9 Å, so the values are of a face that has rearranged, and may no longer end as it was cut.", "The slab has a gap of at most 0.4 eV, because its faces have states of their own or charge passes between them. Moments or a larger reconstruction could widen the gap and lower the energy.", "Another cut of this face gives 1.47 J/m².", "The remaining notes are on the crystal's structure and ground state.", "The crystal lies 6 meV per atom above another structure of this formula, a measured one (COD 2300450) in space group P6_3mc too but with its atoms arranged differently."]}, "run_times": {"this_property": ["The learned potential PET-OMat, first guess at the structure, which DFT may not use (12 atoms): 8 s on 4 vCPUs (AMD EPYC).", "The learned potential PET-OMat, screening and relaxations of candidate slabs, 3 runs (at most 128 atoms): from 2.2 min (1 face) to 7.4 min (13 faces) on 16 vCPUs, summing to 13 min.", "r²SCAN relaxation in a fixed cell, 9 runs (cell with vacuum): from 24 s (48 atoms, 5 k-points, 5 steps) to 1.7 min (72 atoms, 14 k-points, 7 steps) on 16 vCPUs (AMD EPYC), summing to 8.2 min.", "r²SCAN single point, 16 runs: from 17 s (48 atoms, 10 k-points, cell with vacuum) to 4.7 min (72 atoms, 68 k-points, cell with vacuum) on 16 vCPUs (AMD EPYC), summing to 18 min.", "r²SCAN single point, 7 runs: from 18 s (12 atoms, 120 k-points) to 46 s (84 atoms, 3 k-points, cell with vacuum) on 4 vCPUs (AMD EPYC), summing to 3.3 min.", "r²SCAN single point with band energies, 4 runs (cell with vacuum): from 1.9 min (72 atoms, 18 k-points, bands at 25 k-points) to 3.1 min (132 atoms, 8 k-points, bands at 18 k-points) on 16 vCPUs (AMD EPYC), summing to 9.4 min.", "r²SCAN single point with band energies, 2 runs (12 atoms, bands at 1 k-point): 8 s (98 k-points) and 10 s (162 k-points) on 4 vCPUs (AMD EPYC).", "HSE06 single point (12 atoms, 162 k-points): 12 s on 16 vCPUs (AMD EPYC).", "HSE06 single point, 4 runs (cell with vacuum): from 85 s (48 atoms, 5 k-points) to 2.8 min (48 atoms, 14 k-points) on 16 vCPUs (AMD EPYC), summing to 7.9 min.", "Together these used 15 vCPU-hours.", "These runs were for 4 cuts of its faces together."]}}